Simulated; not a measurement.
{"formula": "Sr2MnTeO6", "space_group": "P2_1/c", "property": "refractive index and optical absorption", "method": {"name": "r²SCAN+U by independent particles, moved to HSE06's gap, without excitons, local fields, phonons or spin–orbit coupling", "program": "dft", "known_error": "We have no test on magnets, and in our tests on 54 other crystals with direct gaps over 1.2 eV, it missed the refractive index measured below the gap by 3% on average."}, "notes": ["In a magnet one shift for all transitions is crude, and those within an ion's own shell, which colour many such crystals, are missing. If p, d or f levels of Te form a band edge, spin–orbit coupling mixes them, which can brighten a weak or forbidden transition, though not one that parity forbids, and can shrink the spread between polarisations.", "The onsets share the error of HSE06's gap. In our tests on eight chalcogenides of divalent manganese, HSE06 missed the measured gap by 0.3 eV on average, and was about 1 eV too narrow in the one oxide.", "The remaining notes are on the crystal's structure and ground state.", "In our tests on oxides of divalent Mn or Ni, the gap in r²SCAN with a U was mostly too narrow, by up to 1.8 eV.", "r²SCAN+U can choose the wrong magnetic order, or give one to a crystal that really has none."], "values": {"refractive_index_at_long_wavelengths": 1.96, "electronic_permittivity": 3.85, "refractive_index_at_589_nm": 2.01, "refractive_index_at_589_nm_by_polarisation": {"along b": 2.01, "at 12° from a": 2.01, "at 23° from c": 2.02}, "birefringence_at_long_wavelengths": 0.012, "birefringence_at_589_nm": 0.014, "abbe_number": null, "onset_of_direct_absorption_at_1_per_μm_eV": 3.49, "onset_above_band_gap_eV": 0.92, "onset_of_direct_absorption_at_10_per_μm_eV": 4.11, "direct_absorption_at_589_nm_per_μm": 0, "efficiency_of_an_ideal_solar_cell_0.5_μm_thick_by_direct_absorption_percent": 2.5}, "structure": {"cell": {"a": 5.704, "b": 5.691, "c": 9.842, "beta": 125.31}, "sites": [["Sr", "4e", 0.2541, 0.0224, 0.75], ["Mn", "2a", 0, 0, 0], ["Te", "2d", 0.5, 0, 0.5], ["O", "4e", 0.2035, 0.0099, 0.2633], ["O", "4e", 0.2678, 0.71, 0.0309], ["O", "4e", 0.3247, 0.2347, 0.0319]], "relaxed_in": "r²SCAN+U (U = 1.7 eV on Mn)", "starting_structure": "a calculated one from the Materials Project"}, "ground_state": {"method": "r²SCAN+U", "program": "dft", "energy_above_hull_meV_per_atom": 0, "magnetic_order": "antiferromagnetic"}, "notes_on_the_results": {"notes": ["Every transition is moved up by 0.78 eV, which makes the least direct gap 2.57 eV, as in HSE06. That is also its band gap.", "The transition across r²SCAN+U's least direct gap, at Γ, is forbidden or nearly so: its Kane energy 2|p|²/m is under 0.01 eV. The first transition at that point whose mean Kane energy is 1 eV or more lies 2.27 eV higher.", "Direct absorption that is under 1 per μm, but can still matter in a thick piece, begins at the least direct gap of 2.57 eV.", "Some polarisation reaches 1 per μm at 3.31 eV, and at 3.76 eV all of them do, a spread of 0.45 eV. The first polarisation lies along b and the last perpendicular to the ab plane, 90° apart.", "Up to 10 eV, the mean ε₂, smoothed by 0.1 eV, has peaks of 2.5 at 4.8 eV and 2.2 at 7.3 eV.", "The mean index rises by 0.0452 from 656 to 486 nm, for an Abbe number of 22.4, which doesn't count, since the crystal absorbs at or near those wavelengths.", "Sunlight (AM1.5G) offers 5.4 mA/cm² above the band gap of 2.57 eV, of which a film 500 nm thick on a mirror, with no reflection at its front, absorbs 1.2. With only the radiative loss of a perfect absorber with that gap, a film's efficiency would be 2.5%."]}, "run_times": {"this_property": ["HSE06 single point with band energies (20 atoms, 36 k-points, bands at 4 k-points, spin-polarised): 49 s on 16 vCPUs (AMD EPYC).", "r²SCAN+U single point with independent-particle optics (20 atoms, 150 k-points, 75-point k-mesh for the optics, 175 bands, k·p interpolation between the k-points, spin-polarised): 72 s on 16 vCPUs (AMD EPYC).", "r²SCAN+U single point with independent-particle optics (20 atoms, 150 k-points, 1 k-point for the optics, 59 empty bands, spin-polarised): 53 s on 16 vCPUs (AMD EPYC).", "Together these used 46 vCPU-minutes."]}}